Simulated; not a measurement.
{"formula": "Ca5Sn2As6", "space_group": "Pbam", "property": "barrier to an ion's migration", "of": {"ion": "Ca", "charge": 2, "mechanism": "interstitial", "path": "the easiest"}, "method": {"name": "r²SCAN+rVV10 in a supercell, on paths from nudged elastic bands in the learned potential PET-MAD", "program": "The DFT code, with UPET 0.3.1 and ASE 3.30 for the paths", "known_error": "For insulators' own interstitials we have compared only four barriers with measurements, and plain r²SCAN was 0.2 to 0.4 eV too low for F in three fluorites, and 0.06 for Ag in AgBr."}, "notes": ["The barrier is the least energy, above the lowest form of one isolated interstitial, at which the hops that were found join into an endless path. The energy to make the interstitial, its binding to other defects, and zero-point motion are left out.", "The supercell has 78 atoms and repeats every 11.8 Å, with the crystal's lattice held. The interstitial is made by adding Ca²⁺, against a uniform background charge, so no polaron goes with it.", "The potential's own figures and the hops' lengths come from structures that the learned potential PET-MAD relaxed and DFT didn't. The potential was trained on r²SCAN, and has no notion of charge.", "Within one search, any second potential only recalculates the energies, with no atom moved, and its figures aren't given here.", "The search follows a limited number of forms and hops, and can miss a lower path.", "Fixed settings of the search for hops, unless a run says otherwise: BFGS relaxes the defect's forms to 0.015 eV/Å or for 150 steps, whichever comes first. Each hop is first relaxed halfway along, in up to 5 of the roomiest ways past the atoms in between. Only hops that may bear on a barrier, and a few more, get a band, by one of those ways. Another way gets one only if its middle lies below that band's top, so a lower way can be missed. A band starts with 5 to 9 images between its ends, and has springs of 1 eV/Å² and the improved tangent. FIRE moves it to 0.3 eV/Å or for 25 steps, and then, with its top image climbing and looser limits for the others, to 0.04 eV/Å or for 80 steps. A band that passes a resting place is split there. A top image that hasn't settled is then moved on its own, by BFGS. A hop is given up if its ends relax to other places, if over 0.12 eV/Å is left on its top image, or if an atom jumps over 2.2 Å between images. In a larger cell BFGS relaxes each form and saddle to 0.01 eV/Å or for 110 steps, with a saddle kept from moving along its unstable mode, or along its band if none is found. It counts as lost there if its fastest atom's distance to one of its 4 nearest neighbours changes by over 0.3 Å. Any band still running 120 minutes into the search is stopped, and so is any relaxation at 180 minutes.", "Fixed settings of the denser bands in PET-MAD: up to 12 hops that still have no saddle, and may decide the easiest path or the barrier that was asked for, get such bands from two starts, and keep the lower. Those have 7 to 35 images between their ends, whatever number the run has set, and springs of 5 eV/Å². FIRE moves them whole for up to 250 steps, and only then do their top images climb, by BFGS. They are given up 220 minutes into the search, and in this potential the search's other two limits on time are 180 minutes longer than usual.", "Fixed settings of DFT's correction of a hop: it takes up to 10 quasi-Newton steps, which start from the potential's force constants and move no atom over 0.2 Å. They end once the next is predicted to change the energy by under 0.02 eV, or 0.06 after the last that is allowed, and that change is added. A saddle whose first forces reach 0.15 eV/Å (rms) is also tested by a step off it, if any step is left.", "The values leave out spin–orbit coupling."], "caution": "Some of these results are doubtful; see the notes after them.", "structure": {"cell": {"a": 11.806, "b": 13.577, "c": 4.124}, "sites": [["Ca", "2a", 0, 0, 0], ["Ca", "4g", 0.1234, 0.2396, 0], ["Ca", "4g", 0.128, 0.5656, 0], ["Sn", "4h", 0.2141, 0.8927, 0.5], ["As", "4g", 0.1259, 0.7982, 0], ["As", "4h", 0.0674, 0.3877, 0.5], ["As", "4h", 0.1693, 0.0808, 0.5]], "relaxed_in": "r²SCAN+rVV10", "starting_structure": "a calculated one from the Materials Project"}, "values": {"barrier_eV": 0.76, "path_crosses_the_crystal": "along c", "hops_calculated_in_DFT": [{"between": "form A and form A", "atoms_move_by_Å": [2.66, 2.66], "saddle_above_the_lowest_form_eV": 0.76}, {"between": "form A and form B", "atoms_move_by_Å": [3.69, 2.66], "saddle_above_the_lowest_form_eV": 0.76}], "neighbours_of_the_ion_that_moves_farthest": {"at_the_limiting_saddle": "3 As at 2.68 to 2.90 Å and 2 Ca at 3.08 to 3.32 Å", "nearest_other_atom_there": "As at 3.16 Å", "nearest_As_there_had_they_not_moved": "2.39 to 2.80 Å", "nearest_As_when_it_is_on_its_lattice_site": "7 at 3.16 to 3.26 Å"}, "by_the_learned_potential_alone": {"barrier_without_size_correction_eV": null, "energies_along_the_limiting_hop_without_size_correction_eV": [0.0, 0.09, 0.32, 0.58, 0.67, 0.6, 0.36, 0.11, 0.0], "limiting_hop_bows_by_Å": 0.2}}, "ground_state": {"method": "r²SCAN+rVV10", "program": "dft", "energy_above_hull_meV_per_atom": 0, "magnetic_order": "none"}, "notes_on_the_results": {"notes": ["As the potential relaxes it in this supercell, without DFT, the interstitial can rest in several forms. Form A is at (0.38, 0.19, 0.50), with 4 As at 2.71 to 2.89 Å, 2 Ca at 3.15 Å and 1 Sn at 3.15 Å. Form B, which is 0.39 eV higher, is at (0.47, 0.27, 0.50), with 4 As at 2.63 to 2.93 Å, 1 Sn at 2.97 Å and 2 Ca at 3.09 Å.", "The barrier isn't corrected for the strain between the defect and its periodic copies, which is often worth 0.1 eV. The potential's correction, from a cell of 312 atoms (21.8 Å), wasn't applied, since its energies shift there against each other by up to 0.34 eV, which is more than strain would explain, so the cell's size may matter more than usual. With the larger cell's energies, the potential's own barrier would go from 0.67 to 0.33 eV. No elastic band was run there, and its forms and saddles were only relaxed again, so one of them may have turned into another.", "On the potential's interstitial and saddle, r²SCAN+rVV10 found forces of 0.07 eV/Å (rms). Relaxing them in r²SCAN+rVV10 moved atoms by up to 0.08 Å. That took 1 step for the interstitial and 1 step for the saddle.", "Of 28 candidate hops, the potential has a finished band for 23. The search dropped 1 of the 28 beforehand, for lying over about 5 eV halfway or for sliding to another resting place. With no correction for the cell's size, it has the limiting hop's top at 0.67 eV. The lowest hops that this calculation left to the potential are one from form A to form B, of 1.59 Å along ⟨110⟩, with its top at 0.41 eV; one from form A to form A, of 4.12 Å along c, at 1.52 eV; one from form A to form B, of 4.42 Å, at 1.52 eV. Those with no finished band include one from form A to form B, in which 2 atoms move, by 5.53 and 3.70 Å, whose roughly relaxed middle lies at 2.72 eV.", "No barrier is given for all three directions, since DFT didn't settle the saddle in 10 steps from the learned potential's structure.", "The potential's own barrier has no value, since the top of a hop that may decide the barrier changes from 0.67 to 0.33 eV between supercells of 78 and 312 atoms. Taken as they stand, its energies give 0.67 eV in this supercell.", "The remaining notes are on the crystal's structure and ground state.", "At its size, the gap in r²SCAN+rVV10 is typically 20 to 40% too narrow, by our tests, and can be under half the real one."]}, "run_times": {"this_property": ["The learned potential PET-MAD, relaxations and nudged elastic bands for an interstitial's hops, then single points of the smaller cell in PET-OMat (79 atoms, at least 23 paths, minima and saddles relaxed again with 313 atoms): 45 min on 16 vCPUs (Intel Xeon).", "The learned potential PET-MAD, finite-difference Hessian to precondition DFT's steps, 3 runs (79 atoms): 57 to 74 s each on 4 vCPUs, summing to 3.4 min.", "r²SCAN+rVV10 single point, 6 runs (79 atoms, 2 k-points, charged cell): 14 to 20 s each on 16 vCPUs (AMD EPYC), summing to 1.7 min.", "Together these used 13 vCPU-hours."]}}